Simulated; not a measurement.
{"formula": "CuZnAs2O7", "space_group": "P2_1/c", "property": "magnetic ground state among collinear orders", "method": {"name": "r²SCAN+U (U = 3 eV on Cu)", "program": "dft", "known_error": "It can choose the wrong order, or give one to a crystal that really has none, and on three antiferromagnets of divalent Cu in our tests, r²SCAN with a U made the strongest coupling 1.3 to 1.9 times the measured one. Its competing phases and elements may have used any of our builds. Put on one zero, their energies agreed within 0.13 meV per atom in nine of ten, but about one magnetic run in fifty ended in another state."}, "notes": ["The moments are spins alone, and a site's is that within a sphere whose radius is about 0.4 of its atom's shortest bond.", "A label such as O1 counts that element's sites, in the structure's order.", "In our tests on ten oxides and oxychlorides of divalent Cu, the gap in r²SCAN with a U missed measured ones by 0.4 eV on average, and was from 1.0 too narrow to 0.4 too wide."], "caution": "Some of these results are doubtful; see the notes after them.", "structure": {"cell": {"a": 7.123, "b": 8.408, "c": 9.586, "beta": 112.35}, "sites": [["Cu", "4e", 0.2038, 0.0644, 0.3347], ["Zn", "4e", 0.2661, 0.0651, 0.8922], ["As", "4e", 0.0391, 0.7263, 0.9688], ["As", "4e", 0.4543, 0.7368, 0.2671], ["O", "4e", 0.0041, 0.0761, 0.6551], ["O", "4e", 0.0617, 0.599, 0.3956], ["O", "4e", 0.1318, 0.2373, 0.4488], ["O", "4e", 0.2668, 0.661, 0.1043], ["O", "4e", 0.3448, 0.246, 0.2858], ["O", "4e", 0.3983, 0.5876, 0.8168], ["O", "4e", 0.4842, 0.5943, 0.3958]], "relaxed_in": "r²SCAN+U (U = 3 eV on Cu)", "starting_structure": "a calculated one from the Materials Project"}, "values": {"magnetic_order": "antiferromagnetic", "kind_of_order_is_decided_in_this_method": true, "net_moment_μB_per_formula_unit": 0.0, "site_moments_μB": {"Cu": [0.74, -0.74], "O1": [0.06, -0.06], "O3": [0.04, -0.04], "O5": [0.04, -0.04]}, "list_of_orders": [{"order": "the ground state's order (spins opposed in all of the Cu–Cu pairs at 4.34 Å, all at 5.02 Å and all at 5.16 Å)", "energy_meV_per_magnetic_atom": -4.7}, {"order": "spins opposed in none of the Cu–Cu pairs at 4.34 Å, none at 5.02 Å and all at 5.16 Å", "energy_meV_per_magnetic_atom": -4.6}, {"order": "spins opposed in none of the Cu–Cu pairs at 4.34 Å, all at 5.02 Å and none at 5.16 Å", "energy_meV_per_magnetic_atom": -4.3}, {"order": "spins opposed in all of the Cu–Cu pairs at 4.34 Å, none at 5.02 Å and none at 5.16 Å", "energy_meV_per_magnetic_atom": -4.3}, {"order": "parallel spins", "energy_meV_per_magnetic_atom": 0}]}, "ground_state": {"method": "r²SCAN+U", "program": "dft", "energy_above_hull_meV_per_atom": 12}, "notes_on_the_results": {"notes": ["By their coarse meshes of k-points, the list's energies can be several meV off.", "The crystal's relaxation moved far from the starting structure.", "Spins are opposed in all of the Cu–Cu pairs at 4.34 Å and in all at 5.02 Å. The spins form alternating (100) layers, 2.7 to 3.9 Å apart.", "This is the lowest state found from 14 collinear starts. The list's distances and energies, per Cu, are from rougher runs with fewer k-points, on the structure relaxed from parallel spins. With the full k-points, and relaxed only where that promised a gain, this state lies 4.7 meV per Cu below parallel spins. Relaxing this order promised next to no gain, so its structure is the one to which the parallel start relaxed. The list leaves out further states, from −2.6 up.", "The electrons with a U may settle in several states, and this is the lowest that a search found in this cell."]}}